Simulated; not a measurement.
{"material": "amorphous SiO₂/largely crystalline HfO₂ with an oxide layer of Mg", "family": "dipole layers between amorphous silica and largely crystalline hafnia", "design": {"dopant": "Mg", "codopant": null, "share": 50}, "added_cations_1e14_per_cm2": {"Mg": 7.26}, "method": "Learned potentials made this structure. NEP89 quenched the two films, and PET-MAD relaxed them, and then, with every mass set to 25 u, melted the middle of the stack at 5000 K, held it at 3200 K for 4.5 ps, cooled it to 1400 K in 9 ps and then to 100 K, and relaxed it. r²SCAN at 500 eV (PAW, Γ point, dipole correction) then relaxed it for up to 12 steps, towards 0.12 eV/Å. Atoms tagged 0 stayed where the potentials put them, and those tagged 2 moved as one body. A threshold shift is the vacuum step of a blank, which is the same stack with a layer of HfO₂, less this stack's.", "check_against_measurements": "This method missed its check: for six elements, differences between mean shifts were 0.32 V off, where 0.25 was allowed and predicting no change gives 0.44. That supports a large change's direction, and not its size. The other quantities are unchecked.", "limits": "There is no silicon channel, gate metal or fixed charge, and the layer was put at the interface by hand. The potentials have no explicit long-range electrostatics. PET-MAD's energies favour large dipoles more than r²SCAN's do, so it probably exaggerates differences between layers. The slab's free faces can set its gap.", "note": "This is one small glass. Its step scatters by about 0.8 V from glass to glass, so only the mean of many is a prediction. A state's shares are as the DFT code divides it among the atoms, and another division would give other shares.", "caution": "Some of these results are doubtful; see the notes after them.", "zero_of_the_shifts": "The blank only adds HfO₂ to HfO₂, which should shift nothing, yet its vacuum step lies 0.26 ± 0.05 V from that of the stack with no layer, for an unknown cause. So the zero of these shifts is unsure by about that much, and those from the blank were mostly more negative than the measured ones.", "threshold_shift_of_all_cells_V": {"mean": -0.404, "standard_error": 0.085, "cells": 128, "mean_from_the_stack_with_no_layer": -0.139}, "r2SCAN": {"vacuum_step_hafnia_less_silica_eV": -1.28, "slab_gap_eV": 4.004, "highest_filled_state_shares": {"O": 0.94, "Si": 0.04, "Hf": 0.0, "Mg": 0.02}, "lowest_empty_state_shares": {"O": 0.42, "Si": 0.0, "Hf": 0.57, "Mg": 0.01}, "threshold_shift_V": 0.364, "largest_force_left_eV_per_angstrom": 0.104, "dopants": {"Mg": {"effective_coordination_number": 4.34, "oxygen_bond_angstrom": 2.056, "share_of_its_oxygens_on_Si": 0.52, "share_of_its_oxygens_on_Hf": 0.63}}, "Si_O_Si_bridges": 41, "oxygens_on_one_Si": 14, "O_O_bonds": 0}, "structure_from_the_learned_potentials": {"cell_angstrom": [10.5, 10.5, 29.0], "elements": "O O O O O O O O O O Si O O Si O Si O Si Si Si O O Si O Si Si O O O O O O O O O Si Si Si Si O O O O Si Si Si Si O O O O O O Si O Si Si Si O Si Si O O O Si O O O O O O O O O Hf O O Hf O O O O Hf Hf O Hf Hf O O O O O O O Hf Hf Hf O O O Hf O O O O Hf O O O O O Hf Hf O O O O Hf O O O Hf Hf O O Hf Hf O O O Hf O Hf O O Hf Hf O Hf O Hf O O O O Mg O Mg O Mg O Mg O Mg O Mg O Mg O Mg", "tags": "1111110101100110011011001100011111101000000011001010110101000101010000002122121222221111211211111221122111122212122222112121221122222111112122111111111111111111", "positions_angstrom": [[2.958, 5.629, 13.171], [4.488, 8.316, 13.469], [1.03, 0.221, 10.806], [10.121, 1.283, 12.881], [9.927, 3.719, 10.784], [8.534, 5.645, 14.153], [4.453, 9.65, 7.191], [5.005, 0.7, 13.697], [8.537, 1.467, 6.742], [9.244, 6.245, 11.58], [2.663, 6.153, 11.639], [7.376, 3.233, 5.429], [0.946, 4.693, 7.431], [1.81, 5.979, 14.248], [5.678, 0.286, 11.08], [6.876, 3.673, 9.352], [5.668, 2.308, 6.954], [6.177, 0.362, 12.655], [1.111, 3.588, 10.774], [7.638, 4.477, 6.47], [7.565, 4.624, 10.436], [7.061, 2.106, 9.87], [7.037, 1.801, 6.214], [3.736, 7.984, 9.25], [2.557, 8.224, 16.024], [10.194, 10.192, 10.014], [4.227, 7.091, 6.843], [0.634, 2.072, 7.022], [2.06, 8.692, 7.324], [8.981, 10.202, 11.044], [2.167, 7.649, 11.702], [4.054, 5.902, 10.807], [1.642, 2.548, 11.888], [1.808, 0.179, 13.39], [9.307, 8.084, 13.552], [10.15, 5.696, 7.454], [6.999, 6.007, 14.526], [1.544, 3.213, 7.76], [5.978, 0.838, 9.601], [6.539, 0.26, 5.837], [0.088, 8.867, 9.156], [5.784, 6.479, 8.819], [7.687, 3.846, 7.968], [4.573, 2.698, 8.08], [5.807, 7.994, 12.615], [4.823, 7.048, 9.995], [0.469, 8.68, 7.574], [9.09, 5.178, 6.329], [5.693, 7.937, 11.01], [5.279, 3.87, 8.994], [6.778, 9.305, 12.945], [10.352, 9.984, 6.798], [7.48, 1.243, 12.817], [1.094, 1.031, 12.222], [9.738, 0.863, 8.929], [9.494, 6.556, 13.184], [5.798, 6.813, 7.212], [9.119, 5.161, 10.426], [4.536, 1.378, 9.036], [9.944, 0.983, 7.328], [3.575, 8.362, 7.66], [6.397, 6.586, 13.125], [6.461, 5.6, 6.383], [8.166, 2.469, 17.766], [6.073, 9.755, 7.054], [2.691, 3.184, 18.451], [9.519, 5.755, 8.948], [6.605, 8.215, 6.902], [3.15, 3.108, 7.419], [6.627, 10.364, 8.469], [1.504, 2.949, 9.348], [10.481, 7.232, 7.057], [4.691, 1.35, 21.754], [1.754, 8.122, 17.412], [1.189, 8.071, 23.143], [1.186, 9.325, 21.56], [6.258, 9.851, 15.968], [6.437, 5.486, 22.043], [6.317, 4.801, 15.255], [1.191, 6.6, 21.756], [6.437, 4.112, 23.513], [8.185, 9.327, 21.56], [9.938, 5.488, 22.043], [4.69, 2.819, 23.145], [2.878, 0.042, 19.969], [1.191, 4.212, 19.486], [6.532, 1.089, 18.054], [9.809, 5.208, 19.921], [8.188, 6.602, 21.753], [8.087, 5.095, 17.772], [4.691, 0.244, 17.88], [1.192, 4.074, 21.563], [5.124, 7.737, 18.51], [6.514, 10.205, 19.795], [9.966, 1.299, 17.936], [1.293, 9.317, 19.293], [2.025, 3.312, 16.516], [2.94, 1.672, 23.571], [2.938, 4.113, 23.522], [8.132, 7.841, 17.883], [8.175, 3.91, 19.349], [9.934, 1.673, 23.57], [2.94, 6.923, 23.571], [3.763, 7.153, 16.294], [6.451, 5.145, 19.904], [4.566, 0.788, 15.635], [0.952, 0.058, 17.776], [6.438, 9.363, 23.519], [8.189, 1.355, 21.745], [4.688, 6.602, 21.752], [3.036, 5.25, 19.963], [9.936, 0.237, 22.044], [3.231, 6.632, 18.252], [6.437, 6.921, 23.57], [9.938, 6.923, 23.569], [4.694, 9.326, 21.558], [4.686, 4.074, 21.562], [2.938, 0.237, 22.043], [6.886, 7.316, 15.562], [9.885, 0.098, 19.868], [1.187, 1.35, 21.76], [4.538, 9.409, 19.425], [4.69, 8.071, 23.143], [8.311, 10.405, 17.79], [2.939, 9.364, 23.512], [8.188, 2.821, 23.139], [4.71, 3.988, 19.42], [6.203, 2.61, 19.346], [8.188, 4.079, 21.557], [6.443, 1.67, 23.568], [8.188, 8.072, 23.144], [9.937, 4.115, 23.515], [6.441, 0.234, 22.042], [9.267, 10.22, 15.183], [1.214, 5.558, 18.052], [8.014, 9.029, 16.098], [8.485, 9.145, 19.459], [3.124, 2.116, 15.56], [1.188, 2.823, 23.147], [4.718, 5.174, 17.891], [2.939, 5.485, 22.048], [9.933, 9.364, 23.516], [10.171, 8.049, 19.439], [2.896, 8.044, 19.636], [1.624, 5.089, 10.927], [2.619, 8.876, 13.109], [1.938, 4.972, 15.48], [6.494, 6.398, 17.892], [0.411, 5.841, 13.494], [8.699, 1.738, 11.438], [3.317, 9.582, 15.609], [0.309, 0.846, 14.78], [0.336, 2.254, 16.288], [9.755, 6.441, 18.325], [10.243, 2.816, 19.198], [8.824, 9.924, 13.054], [5.932, 2.074, 16.413], [5.117, 8.261, 15.377], [1.824, 7.621, 14.68], [7.191, 3.616, 16.389]]}, "structure_after_r2SCAN": {"cell_angstrom": [10.5, 10.5, 29.0], "elements": "O O O O O O O O O O Si O O Si O Si O Si Si Si O O Si O Si Si O O O O O O O O O Si Si Si Si O O O O Si Si Si Si O O O O O O Si O Si Si Si O Si Si O O O Si O O O O O O O O O Hf O O Hf O O O O Hf Hf O Hf Hf O O O O O O O Hf Hf Hf O O O Hf O O O O Hf O O O O O Hf Hf O O O O Hf O O O Hf Hf O O Hf Hf O O O Hf O Hf O O Hf Hf O Hf O Hf O O O O Mg O Mg O Mg O Mg O Mg O Mg O Mg O Mg", "tags": "1111110101100110011011001100011111101000000011001010110101000101010000002122121222221111211211111221122111122212122222112121221122222111112122111111111111111111", "positions_angstrom": [[2.916, 5.552, 13.087], [4.54, 8.156, 13.46], [1.05, 0.253, 10.76], [10.156, 1.273, 12.853], [9.924, 3.748, 10.797], [8.483, 5.377, 14.089], [4.453, 9.65, 7.191], [4.977, 0.521, 13.617], [8.537, 1.467, 6.742], [9.18, 6.286, 11.589], [2.654, 6.148, 11.583], [7.376, 3.233, 5.429], [0.946, 4.693, 7.431], [1.762, 5.873, 14.156], [5.704, 0.23, 11.055], [6.876, 3.673, 9.352], [5.668, 2.308, 6.954], [6.198, 0.252, 12.621], [1.104, 3.607, 10.761], [7.638, 4.477, 6.47], [7.561, 4.631, 10.432], [7.055, 2.107, 9.878], [7.037, 1.801, 6.214], [3.736, 7.984, 9.25], [2.518, 8.049, 15.934], [10.208, 10.196, 10.004], [4.227, 7.091, 6.843], [0.634, 2.072, 7.022], [2.06, 8.692, 7.324], [9.023, 10.157, 11.065], [2.195, 7.652, 11.686], [4.046, 5.878, 10.768], [1.649, 2.574, 11.88], [1.84, 0.144, 13.323], [9.082, 7.906, 13.806], [10.15, 5.696, 7.454], [6.93, 5.747, 14.423], [1.544, 3.213, 7.76], [5.978, 0.838, 9.601], [6.539, 0.26, 5.837], [0.088, 8.867, 9.156], [5.784, 6.479, 8.819], [7.687, 3.846, 7.968], [4.573, 2.698, 8.08], [5.849, 7.883, 12.585], [4.814, 7.036, 9.978], [0.469, 8.68, 7.574], [9.09, 5.178, 6.329], [5.704, 7.902, 10.988], [5.279, 3.87, 8.994], [6.817, 9.2, 12.889], [10.352, 9.984, 6.798], [7.486, 1.144, 12.837], [1.126, 1.04, 12.183], [9.738, 0.863, 8.929], [9.386, 6.426, 13.223], [5.798, 6.813, 7.212], [9.107, 5.182, 10.428], [4.536, 1.378, 9.036], [9.944, 0.983, 7.328], [3.575, 8.362, 7.66], [6.448, 6.457, 13.031], [6.461, 5.6, 6.383], [8.192, 2.244, 17.614], [6.073, 9.755, 7.054], [2.725, 2.966, 18.323], [9.519, 5.755, 8.948], [6.605, 8.215, 6.902], [3.15, 3.108, 7.419], [6.627, 10.364, 8.469], [1.504, 2.949, 9.348], [10.481, 7.232, 7.057], [4.72, 1.136, 21.589], [1.706, 7.908, 17.31], [1.218, 7.858, 22.978], [1.215, 9.111, 21.395], [6.327, 9.596, 15.802], [6.467, 5.273, 21.878], [6.238, 4.466, 14.995], [1.22, 6.386, 21.59], [6.466, 3.898, 23.348], [8.214, 9.113, 21.395], [9.967, 5.275, 21.878], [4.72, 2.606, 22.98], [2.91, -0.162, 19.796], [1.204, 3.974, 19.34], [6.591, 0.863, 17.908], [9.834, 5.004, 19.741], [8.217, 6.389, 21.588], [8.073, 4.855, 17.578], [4.737, 0.015, 17.709], [1.221, 3.86, 21.398], [5.158, 7.542, 18.33], [6.547, 10.0, 19.638], [9.986, 1.084, 17.774], [1.315, 9.124, 19.136], [2.054, 3.179, 16.397], [2.969, 1.458, 23.406], [2.967, 3.899, 23.356], [8.22, 7.619, 17.69], [8.188, 3.71, 19.171], [9.963, 1.46, 23.405], [2.97, 6.71, 23.406], [3.705, 6.953, 16.169], [6.48, 4.945, 19.74], [4.558, 0.6, 15.555], [0.978, -0.149, 17.596], [6.467, 9.15, 23.354], [8.218, 1.141, 21.58], [4.718, 6.388, 21.587], [3.061, 5.045, 19.804], [9.965, 0.024, 21.879], [3.245, 6.414, 18.126], [6.466, 6.707, 23.405], [9.968, 6.709, 23.404], [4.724, 9.112, 21.393], [4.715, 3.861, 21.397], [2.967, 0.024, 21.878], [6.817, 6.977, 15.546], [9.911, -0.114, 19.699], [1.217, 1.136, 21.595], [4.572, 9.2, 19.266], [4.719, 7.857, 22.978], [8.35, 10.168, 17.622], [2.968, 9.15, 23.347], [8.218, 2.608, 22.974], [4.737, 3.78, 19.257], [6.227, 2.405, 19.178], [8.218, 3.865, 21.392], [6.472, 1.456, 23.403], [8.217, 7.858, 22.979], [9.966, 3.901, 23.35], [6.47, 0.021, 21.878], [9.313, 10.133, 15.104], [1.26, 5.308, 17.885], [8.088, 8.769, 15.878], [8.524, 8.927, 19.285], [3.143, 1.952, 15.468], [1.218, 2.609, 22.982], [4.741, 4.971, 17.732], [2.968, 5.271, 21.883], [9.963, 9.151, 23.35], [10.205, 7.838, 19.315], [2.931, 7.842, 19.485], [1.594, 5.121, 10.855], [2.716, 8.859, 13.096], [1.894, 4.823, 15.344], [6.534, 6.207, 17.693], [0.344, 5.778, 13.43], [8.7, 1.718, 11.486], [3.29, 9.4, 15.518], [0.366, 0.75, 14.712], [0.375, 2.128, 16.199], [9.832, 6.247, 18.152], [10.261, 2.591, 19.06], [8.839, 9.844, 13.049], [5.964, 1.846, 16.28], [5.123, 8.046, 15.376], [1.764, 7.503, 14.594], [7.208, 3.388, 16.193]]}, "notes_on_the_results": {"known_limit": "The melt's height was fixed by an assumed volume for each oxide, mostly near its crystal's, so the added thickness largely repeats that input, and says little about which volumes suit a glass. Also, the blank's own HfO₂ opens about two Si–O–Si bridges a cell, and leaves about four more oxygens on one Si, so a gain in bridges against the blank needn't mean that a layer makes any. "}, "run_times": ["melt and quench of 2 cells with the learned potential PET-MAD, 64 runs (160 atoms): 1,959 to 4,689 s each on 4 vCPUs (AMD EPYC, Intel Xeon).", "r²SCAN relaxation, 128 runs (160 atoms): 95 to 532 s each on 16 vCPUs (AMD EPYC, Intel Xeon).", "HSE06 single point, 4 runs (160 atoms): 400 to 609 s each on 16 vCPUs (AMD EPYC, Intel Xeon)."]}